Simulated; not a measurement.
{"formula": "Mn3Ni", "space_group": "P6_3/mmc", "property": "Bader charges", "method": {"name": "r²SCAN, with Bader's analysis of the density", "program": "our DFT code", "known_error": "In our tests on over 100 crystals, our DFT code's and VASP's mean charges of an element differed by 0.01 e in the median, and by about 0.3 e at most, in perchlorates, where our DFT code's match a calculation with all the electrons."}, "notes": ["Sites are numbered by element in the order of the structure's list, and are given only where an element's atoms differ by 0.05 e or more.", "A range is over the atoms of one site, which the magnetic order or its distortion makes unlike.", "A Bader charge is not an oxidation state: in a salt it's usually smaller, and in an alloy it also counts how the atoms share the space.", "Our own script averages the atoms' charges, and gives any maximum of the density on a bond between two like atoms of a non-metal or metalloid to those atoms.", "Electrons between the atoms, as in an electride, count as an atom's unless the density has a maximum there.", "The remaining notes are on the crystal's structure and ground state.", "r²SCAN can give a metal moments that are too large, or that the real one lacks, and can choose the wrong order.", "r²SCAN's large moments on Mn made several metals' volumes over 5% too large in our tests."], "caution": "The crystal's structure or ground state is in some doubt; see the notes after the results.", "structure": {"cell": {"a": 5.273, "c": 4.309}, "sites": [["Mn", "6h", 0.8291, 0.6582, 0.25], ["Ni", "2c", "1/3", "2/3", 0.25]], "relaxed_in": "r²SCAN", "starting_structure": "a calculated one from the Open Quantum Materials Database"}, "values": {"mean_charges_e": {"Mn": 0.26, "Ni": -0.79}, "charges_of_unlike_sites_e": {"Mn": {"from": 0.23, "to": 0.28}}, "mean_basin_volumes_Å3": {"Mn": 12.5, "Ni": 14.3}}, "ground_state": {"method": "r²SCAN", "program": "our DFT code", "energy_above_hull_meV_per_atom": 22, "magnetic_order": "ferrimagnetic"}, "notes_on_the_results": {"notes": ["The remaining notes are on the crystal's structure and ground state.", "Another structure of this formula, one built by analogy with a form of Mn₃Fe, in space group P4/mmm, lies 15 meV per atom below the crystal.", "A non-collinear magnetic order, of which none was calculated, is likely to be lower.", "In its magnetic order, a distortion strains the crystal by up to 0.7% and shifts atoms by up to 0.07 Å, which is averaged out in the structure that is given."]}, "run_times": {"this_property": ["Our DFT code, r²SCAN single point with Bader charges (8 atoms, 864 k-points, spin-polarised): 42 s on 16 vCPUs (AMD EPYC)."]}}